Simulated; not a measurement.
{"formula": "Lu2SiO5", "space_group": "P2_1/c", "property": "electric field gradients and quadrupole couplings", "method": {"name": "r²SCAN", "program": "dft", "known_error": "In our tests on 74 crystals, 83 quadrupole couplings of various elements lay typically 10% from the measured ones, and within 25% four times in five, though small ones can be far off."}, "notes": ["The gradients are for atoms at rest. Vzz is the tensor's principal value of largest size. A coupling is the size of eQVzz/h, for the isotope's tabulated quadrupole moment Q (Stone, IAEA, INDC(NDS)-0833, 2021). A site's number counts its element's sites in the structure's order.", "Spin–orbit coupling is left out, which can move the gradients at and beside Lu. In our tests it moved some heavy elements' by next to nothing, and Bi's in Bi₂Se₃ by over half.", "The remaining notes are on the crystal's structure and ground state.", "A real form can lie above another if it is made at high pressure or temperature. DFT can also misrank two forms, as r²SCAN puts rutile above anatase, and hcp Co above bcc.", "The gap in r²SCAN is typically 20 to 30% too narrow, by our tests."], "caution": "Some of these results are doubtful; see the notes after them.", "structure": {"cell": {"a": 9.045, "b": 6.634, "c": 6.611, "beta": 101.49}, "sites": [["Lu", "4e", 0.033, 0.1185, 0.2296], ["Lu", "4e", 0.3555, 0.1411, 0.0073], ["Si", "4e", 0.2978, 0.5967, -0.0004], ["O", "4e", 0.108, 0.1217, 0.9248], ["O", "4e", 0.1151, 0.6456, 0.9763], ["O", "4e", 0.2885, 0.0598, 0.3018], ["O", "4e", 0.3561, 0.0633, 0.6835], ["O", "4e", 0.3994, 0.7039, 0.5028]], "relaxed_in": "r²SCAN", "starting_structure": "a measured one from the Crystallography Open Database"}, "values": {"sites": {"Lu1": {"Vzz_1e21_V_per_m2": -28.6, "asymmetry": 0.34, "isotope": "175Lu", "quadrupole_coupling_size_MHz": 2412, "highest_NQR_line_MHz": 511}, "Lu2": {"Vzz_1e21_V_per_m2": 18.7, "asymmetry": 0.84, "isotope": "175Lu", "quadrupole_coupling_size_MHz": 1579, "highest_NQR_line_MHz": 313}, "Si": {"Vzz_1e21_V_per_m2": 2.87, "asymmetry": 0.86}, "O1": {"Vzz_1e21_V_per_m2": 1.27, "asymmetry": 0.59, "Vzz_axis": "at 41° to its shortest bond (to Lu)", "isotope": "17O", "quadrupole_coupling_size_MHz": 0.787, "highest_NQR_line_MHz": 0.223}, "O2": {"Vzz_1e21_V_per_m2": 3.86, "asymmetry": 0.59, "Vzz_axis": "at 16° to its shortest bond (to Si)", "isotope": "17O", "quadrupole_coupling_size_MHz": 2.39, "highest_NQR_line_MHz": 0.675}, "O3": {"Vzz_1e21_V_per_m2": 3.82, "asymmetry": 0.27, "Vzz_axis": "at 13° to its shortest bond (to Si)", "isotope": "17O", "quadrupole_coupling_size_MHz": 2.36, "highest_NQR_line_MHz": 0.699}, "O4": {"Vzz_1e21_V_per_m2": 4.59, "asymmetry": 0.11, "Vzz_axis": "towards a neighbouring Si", "isotope": "17O", "quadrupole_coupling_size_MHz": 2.84, "highest_NQR_line_MHz": 0.85}, "O5": {"Vzz_1e21_V_per_m2": 6.2, "asymmetry": 0.51, "Vzz_axis": "towards a neighbouring Si", "isotope": "17O", "quadrupole_coupling_size_MHz": 3.84, "highest_NQR_line_MHz": 1.1}}}, "ground_state": {"method": "r²SCAN", "program": "dft", "energy_above_hull_meV_per_atom": 18, "magnetic_order": "none"}, "notes_on_the_results": {"notes": ["By Löwdin's projections, O2's p orbital along the axis of Vzz holds 1.63 electrons, and the two across it 1.74 each on average; O4's p orbital along the axis of Vzz holds 1.63 electrons, and the two across it 1.74 each on average; O5's p orbital along the axis of Vzz holds 1.61 electrons, and the two across it 1.76 each on average. These counts move charge from anions to cations, so they compare only between sites with like neighbours, and to about 0.03 electron. In our tests an imbalance of under 0.2 electron followed the gradient poorly.", "Where the asymmetry is near 1, Vzz's sign and axis say little.", "The remaining notes are on the crystal's structure and ground state.", "The crystal lies 18 meV per atom above another structure of this formula, a measured one (COD 2300211) in space group C2/c."]}, "run_times": {"this_property": ["r²SCAN single point with electric field gradients (32 atoms, 96 k-points): 13 s on 16 vCPUs (AMD EPYC).", "r²SCAN single point (32 atoms, 96 k-points): 24 s on 16 vCPUs (AMD EPYC).", "Together these used 9.9 vCPU-minutes."]}}